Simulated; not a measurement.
{"formula": "Li3Mg5GeBi3", "space_group": "R3m", "property": "band gap", "method": {"name": "HSE06, without phonons or spin–orbit coupling, but for the values that name the coupling", "program": "dft", "known_error": "In our tests on 56 compounds of Tl, Pb or Bi, HSE06 without spin–orbit coupling missed the measured gap by 0.5 eV on average, and was usually too wide."}, "notes": ["The change that spin–orbit coupling makes to the gap is from HSE06 made self-consistent with it.", "The gap with the coupling is the one to compare with measurement.", "In our tests on 16 gaps under 4 eV, HSE06 with the coupling was 0.2 eV narrower than measured on average, and it can be 1 eV narrower in an ionic crystal.", "Coordinates of k are in the reciprocal axes of the conventional cell.", "The remaining notes are on the crystal's structure and ground state.", "The ground state's two gaps alone don't show whether spin–orbit coupling has inverted the bands."], "caution": "Some of these results are doubtful; see the notes after them.", "values": {"band_gap_eV": 1.01, "gap_type": "indirect", "valence_top_at": "Γ", "conduction_bottom_at": "zone-boundary point k = (0, 0.5, 1)", "least_direct_gap_eV": 1.12, "least_direct_gap_at": "Γ", "band_gap_with_spin_orbit_eV": 0.44, "least_direct_gap_with_spin_orbit_eV": 0.56}, "structure": {"cell": {"a": 4.687, "c": 46.344}, "sites": [["Li", "3a", 0, 0, 0], ["Li", "3a", 0, 0, 0.2471], ["Li", "3a", 0, 0, 0.4951], ["Mg", "3a", 0, 0, 0.1171], ["Mg", "3a", 0, 0, 0.3727], ["Mg", "3a", 0, 0, 0.6221], ["Mg", "3a", 0, 0, 0.7424], ["Mg", "3a", 0, 0, 0.8708], ["Ge", "3a", 0, 0, 0.0587], ["Bi", "3a", 0, 0, 0.3099], ["Bi", "3a", 0, 0, 0.5585], ["Bi", "3a", 0, 0, 0.8074]], "relaxed_in": "r²SCAN+rVV10", "starting_structure": "a calculated one, made by putting other elements into a structure from the Materials Project or the Crystallography Open Database and relaxing it with the learned potential PET-OMat"}, "ground_state": {"method": "r²SCAN+rVV10", "program": "dft", "energy_above_hull_meV_per_atom": 21, "band_gap_eV": 0.88, "band_gap_with_spin_orbit_eV": 0.36, "magnetic_order": "none"}, "notes_on_the_results": {"notes": ["In so narrow a gap the coupling may have inverted the bands, which this calculation doesn't check."]}, "run_times": {"this_property": ["HSE06 single point with band energies, 2 runs (12 atoms): 39 s (49 k-points, bands at 4 k-points) and 76 s (64 k-points, bands at 3 k-points) on 16 vCPUs (Intel Xeon).", "HSE06+SOC single point with band energies (12 atoms, 49 k-points, bands at 1 k-point): 2.4 min on 32 vCPUs (Intel Xeon).", "Together these used 1.8 vCPU-hours."]}}